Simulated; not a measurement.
{"formula": "SrAgTe2", "space_group": "I4/mmm", "property": "orbital make-up of the electronic states", "method": {"name": "r²SCAN+rVV10, with Löwdin's projections of the states", "program": "our DFT code", "known_error": "In our tests on 61 crystals, our DFT code and VASP agreed within 0.05 eV on a centre and 1 point on a share nine times in ten, but another choice of orbitals often changes a share by 10 to 60% of itself, and typically moves a centre by 0.1 eV, or by 0.3 for an early metal's d and 0.7 for a metal's p."}, "notes": ["Our DFT code projects the states on free atoms' orbitals, made orthogonal by Löwdin's method, and our own script averages over energy, so counts and shares are approximate.", "A shell's centre is the mean energy of the middle 80% of its filled states, over all its element's atoms, and its marks are the means around their 10% and 90% points. Its count includes its share of the bonds, so a formally empty shell has one too.", "Energies are from the Fermi level, and states are counted down to −12 eV, or −17 for Te 5s and Te 5p. A shell may have gaps between its marks, so its centre is a mean and needn't be a level. Weight in a distant band can pull a mark far out, and the centre too.", "Densities of states are of both spins, and are converged to about 5%, except beside narrow peaks and in dips. Those at the Fermi level are averaged over about 0.1 eV, so beside a steep edge they take in its tail.", "The rest of the states lies in shells that aren't named, such as most elements' outer s, or in no orbital, as between the atoms. Most metals' empty p shells aren't projected on, so their neighbours' counts and shares take in part of that weight.", "The empty d shell of Sr is projected on for the shares, and not for the counts.", "The d shell of Sr is wide enough to take in part of the neighbours' states, so its weight at the Fermi level can be too high.", "These states are calculated without spin–orbit coupling, which would split Te 5p."], "structure": {"cell": {"a": 4.61, "c": 21.724}, "sites": [["Ag", "4d", 0, 0.5, 0.25], ["Sr", "4e", 0, 0, 0.1108], ["Te", "4c", 0, 0.5, 0], ["Te", "4e", 0, 0, 0.3319]], "relaxed_in": "r²SCAN+rVV10", "starting_structure": "a calculated one from the Alexandria database"}, "values": {"filled_shells": {"Ag 4d": {"electrons_per_atom": 9.9, "centre_eV": -5.71, "lower_mark_eV": -6.4, "upper_mark_eV": -4.3}, "Te 5s": {"electrons_per_atom": 1.9, "centre_eV": -12.18, "lower_mark_eV": -12.9, "upper_mark_eV": -8.7}, "Te 5p": {"electrons_per_atom": 4.8, "centre_eV": -3.69, "lower_mark_eV": -6.1, "upper_mark_eV": -1.8}}, "states_at_the_fermi_level_per_eV_per_atom": 0.11, "mean_states_per_eV_per_atom_in_ranges_from_the_fermi_level": {"−1.5 to 0 eV": 0.11, "−0.3 to 0 eV": 0.11, "0 to 0.3 eV": 0.12, "0 to 1.5 eV": 0.46}, "shares_at_the_fermi_level_percent": {"Te 5p": 80, "Sr 4d": 10, "Te 5s": 5, "the rest": 6}, "states_at_the_fermi_level_per_eV_per_atom_of_its_element": {"Ag 4d": 0.001, "Sr 4d": 0.045, "Te 5s": 0.011, "Te 5p": 0.18}}, "ground_state": {"method": "r²SCAN+rVV10", "program": "our DFT code", "energy_above_hull_meV_per_atom": 63, "magnetic_order": "none"}, "notes_on_the_results": {"notes": ["Within 1.5 eV of the Fermi level the density of states, per eV and atom and averaged over about 0.1 eV, is highest (1.06) at +1.10 eV. Within 1.5 eV of the Fermi level it is lowest (0.10) at −0.75 eV.", "The remaining notes are on the crystal's structure and ground state.", "The crystal's relaxation began in space group Fmmm with 8 atoms in the primitive cell, and ended within 0.03 Å of the higher symmetry of space group I4/mmm."]}, "run_times": {"this_property": ["Our DFT code, r²SCAN+rVV10 single point with density of states, 2 runs (8 atoms, 8×8×8 k-mesh, 15×15×15 k-mesh for the density of states): 35 to 93 s each on 16 vCPUs.", "Of these, the runs added for the analysis of the shells (methods run: r²SCAN+rVV10) used 25 vCPU-minutes.", "Of these, the runs added for the analysis of the Fermi level (methods run: r²SCAN+rVV10) used 9.3 vCPU-minutes.", "A calculation may also rest on runs that weren't added for it."]}}